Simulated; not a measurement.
{"material": "amorphous Ge₄₄S₅₆", "nominal_atomic_percent": {"Ge": 44.0, "S": 56.0}, "how_its_cells_were_made": "A learned potential (a NEP) cooled 6 melts of about 100 atoms (starting temperature 1200 K) at 0.7 K/ps, under 0.3 GPa, and another, PET-MAD, annealed them. VASP, in r²SCAN+rVV10 without spin, then relaxed each glass's atoms and volume at 0 K. The melts were cooled under a load, which was chosen to bring six trial glasses near their measured densities. So fast a quench leaves more disorder than a real glass has, and the composition may really crystallise or unmix.", "cell": "Number 3 of 6. One cell's values scatter about the glass's.", "atoms_in_the_cell": {"Ge": 44, "S": 56}, "structure": {"method": "A learned potential's quench, last relaxed in r²SCAN+rVV10 by our DFT code.", "cubic_cell_side_angstrom": 13.679, "positions_angstrom": {"Ge": [[7.05, 0.22, 0.72], [1.11, 5.3, 9.61], [0.75, 9.83, 11.64], [3.27, 5.15, 12.44], [5.07, 12.07, 8.88], [0.28, 1.51, 3.29], [2.77, 9.43, 3.52], [11.72, 7.48, 4.18], [5.76, 7.74, 0.26], [8.84, 0.39, 11.37], [1.7, 1.45, 8.63], [12.65, 4.93, 6.27], [12.83, 2.42, 6.35], [1.95, 3.06, 1.42], [11.19, 1.71, 8.11], [8.65, 4.67, 10.12], [0.17, 11.68, 4.23], [10.73, 5.85, 7.47], [7.93, 2.61, 7.33], [8.91, 5.84, 5.76], [7.72, 9.53, 2.02], [5.9, 1.46, 6.38], [12.13, 10.65, 2.73], [6.49, 4.38, 4.56], [2.19, 8.42, 0.84], [8.11, 8.58, 11.75], [11.21, 10.59, 5.91], [7.81, 11.34, 6.9], [12.15, 7.53, 8.94], [9.87, 11.19, 0.12], [12.36, 11.45, 9.18], [3.68, 8.63, 9.29], [4.81, 9.83, 6.31], [11.1, 13.67, 10.05], [9.02, 13.46, 3.75], [0.95, 13.26, 11.23], [10.96, 6.17, 12.3], [5.06, 3.98, 0.28], [6.58, 4.8, 2.1], [3.76, 5.19, 8.59], [8.57, 3.2, 13.49], [0.01, 2.71, 11.77], [4.24, 1.77, 8.31], [5.45, 13.61, 4.4]], "S": [[10.57, 3.98, 8.79], [9.46, 0.91, 6.91], [10.04, 3.75, 11.89], [1.49, 8.83, 9.74], [11.89, 11.84, 0.87], [10.21, 10.71, 3.93], [6.71, 6.27, 5.81], [12.32, 10.3, 11.26], [6.56, 2.9, 12.61], [6.08, 9.9, 0.37], [0.33, 6.29, 7.6], [1.68, 3.21, 3.64], [1.86, 11.59, 12.42], [0.19, 3.2, 9.36], [8.38, 11.99, 1.67], [1.55, 4.91, 0.3], [12.67, 12.25, 6.05], [9.86, 10.88, 7.62], [9.62, 7.04, 10.55], [9.18, 11.75, 11.82], [1.47, 10.11, 5.16], [0.25, 1.62, 1.07], [12.79, 6.19, 10.79], [6.84, 9.36, 7.06], [7.34, 12.03, 4.81], [4.98, 10.23, 10.16], [1.5, 13.3, 3.61], [3.96, 2.18, 1.1], [0.77, 12.47, 9.17], [7.2, 12.7, 8.53], [7.12, 1.13, 2.96], [4.07, 11.86, 6.89], [4.9, 9.7, 4.11], [4.75, 6.8, 9.93], [12.56, 0.46, 11.77], [12.02, 1.75, 4.3], [1.21, 1.66, 6.38], [12.44, 8.48, 2.32], [2.32, 7.35, 2.77], [6.04, 7.0, 2.33], [9.51, 8.99, 0.27], [8.56, 3.59, 5.13], [2.02, 1.45, 11.78], [4.8, 3.2, 5.27], [9.53, 7.09, 3.98], [13.0, 5.68, 4.18], [8.77, 4.51, 1.57], [2.5, 10.5, 1.6], [9.29, 1.07, 0.12], [4.42, 0.13, 10.02], [0.42, 8.25, 13.23], [3.45, 8.27, 7.07], [7.12, 6.64, 12.62], [3.7, 7.62, 12.99], [12.21, 8.6, 6.07], [5.07, 3.59, 9.48]]}}, "density": {"method": "The volume that VASP's r²SCAN+rVV10 gave after the learned potential's quench.", "known_error": "It was about 4% under the measured density in 32 chalcogenide glasses and films.", "g_per_cm3": 3.24}, "thermal_conductivity": {"method": "Calculated by the harmonic theory of Allen and Feldman, in r²SCAN+rVV10 without spin, by our plane-wave PAW DFT code. That relaxed the cell's atoms again at its volume, to 0.003 eV/Å, and found its force constants by perturbation theory, at 300 eV and Γ. They were interpolated to 4×4×4 wavevectors, with the long-ranged forces of the Born charges. A mode's diffusivity sums its couplings to the others by the heat flux, and we gave that sum's delta function a Gaussian's standard deviation of 0.56 meV, which is four spacings of the lower half of the modes. The modes have Bose–Einstein statistics, and the structure is frozen at every temperature. Anharmonicity, the long free paths of sound waves, any electrons' heat and a film's interfaces are left out.", "known_error": "It usually reads low, and it failed its check on changes. For about 35 chalcogenide glasses and films at room temperature, it gave a median of about 0.75 of the measured value, and 0.6 to 1.15 for eight in ten. Most bulk selenides read about 0.7, as did Ge₂Sb₂Te₅, the best-measured film, while one laboratory's films and two Te-rich glasses mostly read high. It followed the changes among bulk Ge–Ga–Se glasses, but among like tellurides it did worse than assuming none. Other temperatures are unchecked, and many such glasses soften or crystallise below 600 K.", "at_300_k_w_per_m_k": 0.236, "along_x_y_and_z_at_300_k_w_per_m_k": [0.228, 0.244, 0.235], "by_temperature_w_per_m_k": {"100 K": 0.193, "150 K": 0.215, "200 K": 0.226, "250 K": 0.232, "300 K": 0.236, "400 K": 0.24, "500 K": 0.242, "600 K": 0.243}}, "dielectric_response": {"method": "Perturbation theory in r²SCAN+rVV10 by our DFT code, on one shifted k-point, with the ions' part from the harmonic modes at Γ. One soft mode can dominate that part in a cell.", "known_error": "These weren't checked against measurements, and defect levels in a quenched cell's gap can inflate them. In 99 chalcogenide cells the electronic constant was a median 6% above that of a method in VASP, and the static one 9%.", "electronic_dielectric_constant": 7.08, "static_dielectric_constant": 12.3, "mean_born_charges_e": {"Ge": 2.16, "S": -1.69}}, "run_times": ["r²SCAN+rVV10 relaxation, perturbation theory with a field and Allen–Feldman sums in our DFT code (100 atoms): 583 s on 16 vCPUs (AMD EPYC)."]}